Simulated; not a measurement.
{"formula": "TmPt2Si", "space_group": "Pnma", "property": "phonon-limited electrical resistivity", "method": {"name": "Harmonic phonons and their coupling to the electrons by linear response in r²SCAN, without spin–orbit coupling, and then the Boltzmann equation, whose result our own script scales to the converged plasma energy", "program": "our DFT code", "known_error": "In our tests it gave 0.35 to 1.6 times the measured resistivities of 37 compounds, and typically 0.85 times, but no crystal in those tests has 4f moments."}, "notes": ["The mesh of phonons stands for a supercell 13 Å wide. The electrons' smearing of 0.4 eV, with which the phonons were calculated, can hide a weak charge-density wave. For the sums over the Fermi surface, the phonons and their coupling were interpolated onto a much denser mesh.", "The resistivity that is given without an axis is the inverse of the conductivity's mean over directions, the mean free path is a mean too, and the plasma energy a root mean square.", "The mean free path isn't scaled to the converged plasma energy, and its convergence with the mesh for the Fermi surface wasn't checked. With an eighth of the points on the mesh for the Fermi surface, the resistivity comes out within 1%, and the wire's differs by under 1%. The full mesh's density of states is within 3% of the converged one. The phonons' own mesh wasn't refined. At q = (0.5, 0, 0), q = (0.5, 0, 0.5), q = (0.5, 0.5, 0) and q = (0.5, 0.5, 0.5) in the reciprocal axes of the cell that is given, where a distortion would double the primitive cell, the phonons are merely interpolated, so an instability there could be missed.", "The 4f moments of Tm, which would scatter the carriers too, are left out. Spin–orbit coupling is left out, which may matter with Pt.", "In our tests on 20 superconductors, λ in r²SCAN was typically 1.5 times the value inferred from experiment.", "The remaining notes are on the crystal's structure and ground state.", "Tm is calculated as trivalent, with its 4f electrons held in the core, so their moment and levels are left out. Its PAW file is pslibrary's, regenerated with an added f projector that was set by agreement with VASP.", "The ground state's values with spin–orbit coupling are our DFT code's without it, plus the changes that VASP finds in r²SCAN, since our DFT code can't add it with our PAW files that hold 4f electrons in the core."], "structure": {"cell": {"a": 7.198, "b": 6.916, "c": 5.456}, "sites": [["Tm", "4c", 0.0258, 0.25, 0.1374], ["Pt", "8d", 0.1829, 0.0503, 0.5904], ["Si", "4c", 0.3802, 0.25, 0.8641]], "relaxed_in": "r²SCAN", "starting_structure": "a calculated one from the Materials Project"}, "values": {"resistivity_300K_microohm_cm": 54, "resistivity_by_axis_300K_microohm_cm": {"a": 82, "b": 48, "c": 44}, "resistivity_rise_300K_percent_per_K": 0.36, "resistivity_77K_microohm_cm": 10, "resistivity_of_8nm_wire_along_best_of_three_axes_300K_microohm_cm": 65, "current_weighted_mean_free_path_300K_nm": 4.7, "drude_lifetime_300K_fs": 10, "electronic_thermal_conductivity_by_wiedemann_franz_300K_W_per_m_K": 14, "plasma_energy_eV": 3.0, "plasma_energy_by_axis_eV": {"a": 2.4, "b": 3.3, "c": 3.3}, "root_mean_square_fermi_speed_1e6_m_per_s": 0.41, "states_of_both_spins_at_fermi_level_per_eV_per_atom": 0.35, "electron_phonon_coupling_lambda": 0.42, "transport_electron_phonon_coupling": 0.43, "phonon_energy_below_which_half_of_the_transport_coupling_lies_meV": 10, "phonon_energy_below_which_half_of_the_resistivity_at_77K_lies_meV": 8.9}, "ground_state": {"method": "r²SCAN", "program": "our DFT code", "energy_above_hull_meV_per_atom": 0, "magnetic_order_without_4f_moments": "none"}, "notes_on_the_results": {"notes": ["In μΩ cm, the resistivity is 1207 times the transport coupling, λ_tr, over the square of the plasma energy in eV, times 0.96 for how fully 300 K excites the phonons, and times 0.98 for the rest: the current favours the states that scatter least, and the bands change within kT of the Fermi level. The rise with temperature and the value at 77 K are by Ziman's formula, which at 77 K lay 10 to 80% above the full Boltzmann equation in our tests.", "The wire is a square one along c, the best of three directions at right angles, whose walls scatter every electron diffusely. Wires in other directions may differ: in our two tests on cubic metals, they gave up to 7% more in NiAl, and about twice as much in ReO₃."]}, "run_times": {"this_property": ["Our DFT code, r²SCAN single point (16 atoms, 48 k-points): 16 s on 4 vCPUs (Intel Xeon).", "Our DFT code, r²SCAN single point (16 atoms, 350 k-points): 25 s on 16 vCPUs (Intel Xeon).", "Our DFT code, r²SCAN relaxation (16 atoms, 160 k-points, 3 steps): 7 s on 16 vCPUs (AMD EPYC).", "Our DFT code, r²SCAN DFPT electron–phonon coupling with its ground state, Boltzmann resistivity and Eliashberg equations (16 atoms, 216 k-points, 8-point q-mesh, 4,096-point fine k- and q-mesh): 3.1 h on 60 vCPUs (Intel Xeon).", "Together these used 186 vCPU-hours."]}}